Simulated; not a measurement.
{"series": "Ions by the loss of hfac from Rh(hfac)L (L neutral), in the gas", "what_changes": "the ligand L", "about": "These values are gathered from the members' own records, and the series may have further members that aren't given here. A pair of members is compared in the methods that have both. The methods disagree on it if two put it in opposite orders, each by more than any stated margin, and it's otherwise too close to tell if one is within that margin. Signs are counted likewise. A percentage is null where the mean size is within the margin. Agreement between methods doesn't show that they're right.", "quantities": [{"quantity": "the threshold at 0 K of dissociative attachment, with the electron on what is lost, in eV", "methods_and_checks": ["A threshold is the least energy that an electron has to bring for the parts at rest, with no barrier or resonance calculated, and a negative one means that the step gives out energy. Single points in PySCF, in a triple-zeta basis with diffuse functions (quadruple zeta for CCSD(T)), on ωB97X-D3(BJ) structures, with a shared spin–orbit shift and, unless the value is vertical, zero-point energy. A member may never have been made. Each ion has the lowest form that any start reached. Other isomers weren't searched for, and may lie lower. Thresholds of attachment aren't checked against measurements."], "members": [{"member": "e⁻ + Rh(hfac)(cod) → Rh(cod) + hfac⁻ (L = cod, 1,5-cyclooctadiene)", "ωB97M-V": 0.7, "PBE0-D3(BJ)": 0.67, "r²SCAN-D4": 0.82, "B2GP-PLYP-D3(BJ)": 0.81}, {"member": "e⁻ + Rh(hfac)(C2H4) → Rh(C2H4) + hfac⁻ (L = C2H4, ethylene)", "ωB97M-V": -0.31, "PBE0-D3(BJ)": -0.28, "r²SCAN-D4": -0.05, "B2GP-PLYP-D3(BJ)": -0.25}, {"member": "e⁻ + Rh(hfac)(CO) → Rh(CO) + hfac⁻ (L = CO, carbonyl)", "ωB97M-V": -0.42, "PBE0-D3(BJ)": -0.31, "r²SCAN-D4": -0.1, "B2GP-PLYP-D3(BJ)": -0.39}], "agreement": {"margin": 0.05, "all methods": {"on_each_member's_sign": {"agree": 2, "disagree": 0, "too_close_to_tell": 1}, "on_each_pair's_order": {"agree": 2, "disagree": 0, "too_close_to_tell": 1}}, "PBE0-D3(BJ) against ωB97M-V": {"on_each_member's_sign": {"agree": 3, "disagree": 0}, "on_each_pair's_order": {"agree": 2, "disagree": 0, "too_close_to_tell": 1}, "mean_difference": 0.0367, "mean_absolute_difference_as_percent_of_the_mean_size": 11.9, "mean_absolute_difference_in_changes_between_members_as_percent_of_their_mean_size": 12.5}, "r²SCAN-D4 against ωB97M-V": {"on_each_member's_sign": {"agree": 2, "disagree": 0, "too_close_to_tell": 1}, "on_each_pair's_order": {"agree": 2, "disagree": 0, "too_close_to_tell": 1}, "mean_difference": 0.233, "mean_absolute_difference_as_percent_of_the_mean_size": 49.0, "mean_absolute_difference_in_changes_between_members_as_percent_of_their_mean_size": 17.9}, "B2GP-PLYP-D3(BJ) against ωB97M-V": {"on_each_member's_sign": {"agree": 3, "disagree": 0}, "on_each_pair's_order": {"agree": 3, "disagree": 0}, "mean_difference": 0.0667, "mean_absolute_difference_as_percent_of_the_mean_size": 14.0, "mean_absolute_difference_in_changes_between_members_as_percent_of_their_mean_size": 7.1}}}, {"quantity": "the threshold at 0 K of dissociative ionisation, in eV", "methods_and_checks": ["A threshold is the least energy that an electron has to bring for the parts at rest, with no barrier or resonance calculated, and a negative one means that the step gives out energy. Single points in PySCF, in a triple-zeta basis with diffuse functions (quadruple zeta for CCSD(T)), on ωB97X-D3(BJ) structures, with a shared spin–orbit shift and, unless the value is vertical, zero-point energy. A member may never have been made. Each ion has the lowest form that any start reached. Other isomers weren't searched for, and may lie lower. The check that follows covers only the members that are marked as within it. On 16 measured thresholds of dissociative ionisation (of halomethanes, three hydrides and three carbonyls), ωB97M-V is off by a mean of 0.25 eV (2.1%), which passes the limit of 3% that was set beforehand, as do its trends."], "members": [{"member": "e⁻ + Rh(hfac)(cod) → Rh(cod)⁺ + hfac + 2 e⁻ (L = cod, 1,5-cyclooctadiene)", "ωB97M-V": 10.65, "PBE0-D3(BJ)": 10.57, "r²SCAN-D4": 10.75, "B2GP-PLYP-D3(BJ)": 10.93}, {"member": "e⁻ + Rh(hfac)(C2H4) → Rh(C2H4)⁺ + hfac + 2 e⁻ (L = C2H4, ethylene)", "ωB97M-V": 10.72, "PBE0-D3(BJ)": 10.8, "r²SCAN-D4": 11.13, "B2GP-PLYP-D3(BJ)": 11.12}, {"member": "e⁻ + Rh(hfac)(CO) → Rh(CO)⁺ + hfac + 2 e⁻ (L = CO, carbonyl)", "ωB97M-V": 11.27, "PBE0-D3(BJ)": 11.47, "r²SCAN-D4": 11.86, "B2GP-PLYP-D3(BJ)": 11.75}], "agreement": {"margin": 0.05, "all methods": {"on_each_member's_sign": {"agree": 3, "disagree": 0}, "on_each_pair's_order": {"agree": 3, "disagree": 0}}, "PBE0-D3(BJ) against ωB97M-V": {"on_each_member's_sign": {"agree": 3, "disagree": 0}, "on_each_pair's_order": {"agree": 3, "disagree": 0}, "mean_difference": 0.0667, "mean_absolute_difference_as_percent_of_the_mean_size": 1.1, "mean_absolute_difference_in_changes_between_members_as_percent_of_their_mean_size": 45.2}, "r²SCAN-D4 against ωB97M-V": {"on_each_member's_sign": {"agree": 3, "disagree": 0}, "on_each_pair's_order": {"agree": 3, "disagree": 0}, "mean_difference": 0.367, "mean_absolute_difference_as_percent_of_the_mean_size": 3.4, "mean_absolute_difference_in_changes_between_members_as_percent_of_their_mean_size": 79.0}, "B2GP-PLYP-D3(BJ) against ωB97M-V": {"on_each_member's_sign": {"agree": 3, "disagree": 0}, "on_each_pair's_order": {"agree": 3, "disagree": 0}, "mean_difference": 0.387, "mean_absolute_difference_as_percent_of_the_mean_size": 3.6, "mean_absolute_difference_in_changes_between_members_as_percent_of_their_mean_size": 32.3}}}, {"quantity": "the threshold at 0 K of dissociative attachment, with the electron on what remains, in eV", "methods_and_checks": ["A threshold is the least energy that an electron has to bring for the parts at rest, with no barrier or resonance calculated, and a negative one means that the step gives out energy. Single points in PySCF, in a triple-zeta basis with diffuse functions (quadruple zeta for CCSD(T)), on ωB97X-D3(BJ) structures, with a shared spin–orbit shift and, unless the value is vertical, zero-point energy. A member may never have been made. Each ion has the lowest form that any start reached. Other isomers weren't searched for, and may lie lower. Thresholds of attachment aren't checked against measurements."], "members": [{"member": "e⁻ + Rh(hfac)(cod) → Rh(cod)⁻ + hfac (L = cod, 1,5-cyclooctadiene)", "note": "The methods disagree on the spin of Rh(cod)⁻: the triplet is lower in PBE0-D3(BJ) and r²SCAN-D4, by up to 0.18 eV. The relaxed Rh(cod)⁻ is taken as the singlet in every method.", "ωB97M-V": 4.68, "PBE0-D3(BJ)": 4.67, "r²SCAN-D4": 4.74, "B2GP-PLYP-D3(BJ)": 4.68}, {"member": "e⁻ + Rh(hfac)(C2H4) → Rh(C2H4)⁻ + hfac (L = C2H4, ethylene)", "note": "In ωB97M-V, Rh(C2H4)⁻ is a mixture of spins (⟨S²⟩ is 0.53, against 0.00 for a pure singlet), and no energy is corrected for that.", "ωB97M-V": 3.4, "PBE0-D3(BJ)": 3.25, "r²SCAN-D4": 3.3, "B2GP-PLYP-D3(BJ)": 3.64}, {"member": "e⁻ + Rh(hfac)(CO) → Rh(CO)⁻ + hfac (L = CO, carbonyl)", "ωB97M-V": 2.73, "PBE0-D3(BJ)": 2.5, "r²SCAN-D4": 2.51, "B2GP-PLYP-D3(BJ)": 2.19}], "agreement": {"margin": 0.05, "all methods": {"on_each_member's_sign": {"agree": 3, "disagree": 0}, "on_each_pair's_order": {"agree": 3, "disagree": 0}}, "PBE0-D3(BJ) against ωB97M-V": {"on_each_member's_sign": {"agree": 3, "disagree": 0}, "on_each_pair's_order": {"agree": 3, "disagree": 0}, "mean_difference": -0.13, "mean_absolute_difference_as_percent_of_the_mean_size": 3.6, "mean_absolute_difference_in_changes_between_members_as_percent_of_their_mean_size": 11.3}, "r²SCAN-D4 against ωB97M-V": {"on_each_member's_sign": {"agree": 3, "disagree": 0}, "on_each_pair's_order": {"agree": 3, "disagree": 0}, "mean_difference": -0.0867, "mean_absolute_difference_as_percent_of_the_mean_size": 3.5, "mean_absolute_difference_in_changes_between_members_as_percent_of_their_mean_size": 14.4}, "B2GP-PLYP-D3(BJ) against ωB97M-V": {"on_each_member's_sign": {"agree": 3, "disagree": 0}, "on_each_pair's_order": {"agree": 3, "disagree": 0}, "mean_difference": -0.1, "mean_absolute_difference_as_percent_of_the_mean_size": 7.2, "mean_absolute_difference_in_changes_between_members_as_percent_of_their_mean_size": 40.0}}}]}